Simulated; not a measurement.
{"property": "capture of carriers at a defect's level", "host": "diamond", "formula": "C", "space_group": "Fd-3m", "defect": "B on a site of C next to O on a site of C", "symbol": "B_C–O_C", "level": "(+1/0)", "series": ["Capture at the levels of B_C–O_C in diamond", "Capture at the (+1/0) level of B_C in diamond, alone and with a neighbouring defect", "Capture at the (+1/0) level of O_C in diamond, alone and with a neighbouring defect"], "method": "Every value is calculated by DFT, and not measured, in our plane-wave PAW DFT code. Each is under its method's name: the screened hybrid HSE06; DD-r²SCAN, which is r²SCAN with a share of 1/ε∞ = 0.173 of unscreened exact exchange; the middle-range hybrid HISS; or plain r²SCAN, whose gap is too narrow. The cell has 216 sites, on r²SCAN's lattice, with a shifted 2×2×2 k-mesh and smooth cutoffs centred on 510 eV (HSE06 and HISS) and 540 eV (DD-r²SCAN and r²SCAN). Each charge's start came from a search of many sites, shapes and spins in r²SCAN and HSE06, on an earlier build. HSE06 relaxed those starts. To find two states that a downhill path joins, one charge's structure is then given the other charge and relaxed. Each method relaxed both states at those spins, and followed each along the line through the minima, with closed shells kept unpolarised. Lower electronic states were searched for at both minima's structures, and not at the other points. The points take a looser SCF tolerance than the default, which moved a test's energy by under 0.2 meV. Where the carrier leaves its orbital on the defect, the difference of the two curves is extended as a straight line. Levels have Kumagai and Oba's correction (Phys. Rev. B 89, 195205), and count from that method's own band edges. Cross-sections follow Alkauskas, Yan and Van de Walle (Phys. Rev. B 90, 075202), on each method's anharmonic curves. All take HSE06's electron–phonon coupling with the bands within 26 meV of the edge, uncorrected for the cell's charge, and a point charge's Sommerfeld factor at HSE06's harmonic mean mass. That analysis is by our own code. There is no spin–orbit coupling, dispersion term, vibrational entropy or narrowing of the gap by vibrations.", "lab_check": {"result": "This kind missed most of the marks that were set before it was compared with measurements. Only its levels passed. The figures are HSE06's, mostly for Si, Ge and GaN, and no gate oxide or silicon nitride was checked.", "levels": "Passed in HSE06 and DD-r²SCAN, and missed in the other two. 55 of 57 were found, and missed by 0.13 eV on average (10% of the gap), and by up to 0.67. DD-r²SCAN's missed by 0.13, HISS's by 0.18 and r²SCAN's by 0.28. Differences within a host missed by 0.14 eV, which is 90% of their mean size, though those over 0.2 eV had the right sign in 93% of pairs. The only three in oxides (Ga₂O₃ and ZnO) were all about 0.4 eV too shallow (34 to 71% of their depth). HSE06's gaps of GaN and AlN are 8% too narrow, and the other hybrids' 5 to 16% too wide. Oxides' gaps may be further off.", "relaxation_energies": "Missed. 20 were too large by 0.17 eV on average (53% of the measured mean), as an offset and not a factor, and the other hybrids' were larger still. In GaN about 0.07 eV of that comes from how the measured ones are defined. Changes within a host were good to 28%, and those over 0.1 eV had the right sign in 96% of pairs. Ten phonon energies were 37% too low, largely as they leave out the ions beyond the cell.", "light": "Missed. All 16 energies were too low, by 0.45 eV on average (17%; DD-r²SCAN's missed by 12% and HISS's by 11%) and by up to 1.3 in ZnO, though changes over 0.2 eV within a host all had the right sign. Ten widths in GaN were within 11% on average, but their order was unreliable.", "cross_sections": "Missed badly. 30 of 44 got a value. The 16 that release under three times their relaxation energy were off by a median factor of 10, and by up to 10⁵. The other 14 were off by a median factor of about 6,000, and by up to 10¹⁰ or more, nearly all too low, as were all 7 at attractive centres.", "barriers": "Missed. The cross-sections' own had a value for only 11, which missed by 0.02 eV on average, or as much as their size. Of the 16 classical barriers on the curves, 8 were under 0.1 eV, and the rest were 0.12 to 2.3 eV. So a high barrier or a small cross-section here doesn't show that the real capture is slow."}, "known_error": "A random sample, of 69 levels of 25 defects, was repeated in HSE06 in a cell about twice as large, at one k-point. In gaps over 2 eV the levels moved by 0.3% of the gap on average, the relaxation energies by 1.5% of their mean and the barriers by 5% of theirs. In narrower gaps those were 1.3%, 7% and 27%, the last mostly in a few cases. Cross-sections typically moved under twofold, but at worst by over 10⁵ (in Ge). By the later, fuller set of those repeats, about one in nine distances between the minima, and one in seven Huang–Rhys factors, moved by 10% or more. Searching 26 crossings in all coordinates changed their barriers by about 20% of their mean, and lowered 5 by over 0.1 eV. In a small cell, VASP's HSE06 repeated 172 sums of the two relaxation energies to 0.3% of their mean in the wider gaps, and to 0.5% in the narrower. In one more it ended in another electronic state, and was 55% higher. A barrier that rests on an extended curve is rough. Searching 61 defects again, with three times the random moves, found a lower state at 7 of their 183 stable charges (4%).", "definitions": "Q is the mass-weighted distance along the straight line from the higher charge's minimum (x = 0) to the lower's (x = 1). A charge's relaxation energy is its energy at the other's structure above its own minimum. Its phonon energy is from the cell's curvature along Q about that minimum, and its Huang–Rhys factor counts the phonons in its relaxation. A barrier on the curves is the least classical energy at which the two states meet, with the carrier at its band's edge. Tunnelling or a crossing off the line can make a real activation energy far lower, and a repulsive centre's field adds to it. Marcus's is (released − λ)²/4λ, for the mean relaxation energy λ, where the two are within twofold. A capture is inverted if it releases more than the final charge's relaxation energy. Light's energies are vertical ones, between the level and that band's edge. They're given where they lie in the gap and both charges keep the carrier on the defect, and don't show that it glows. A width is at half height, for a Gaussian. It takes one vibration along the line for all those in the cell, and so is narrower than they would give wherever soft and stiff ones both take part. A cross-section is for direct capture by many phonons alone, into one final structure, and is the coefficient over √(3kT/m), with the density-of-states mass. It leaves out capture through excited or hydrogen-like states, other vibrations, Auger capture and light, so a real one can be far larger. The carrier is taken to be in its band, though many oxides trap holes by themselves. A host's atom between the sites, with an empty site beside it, has sometimes just swung aside by about 1 Å, with its bonds whole. A small v is a vacancy.", "notes_with_values_in_HSE06_unless_they_name_another_method": ["Some of these results are doubtful; see the notes after them."], "band_gap_eV": {"HSE06": 5.3, "DD-r²SCAN": 5.59, "HISS": 6.02, "r²SCAN": 4.36}, "level_above_valence_band_eV": {"HSE06": 1.29, "DD-r²SCAN": 1.28, "HISS": 1.5, "r²SCAN": 0.79}, "distance_between_the_minima_u½Å": {"HSE06": 1.51, "DD-r²SCAN": 1.5, "HISS": 1.59, "r²SCAN": 1.43}, "longest_move_of_an_atom_Å": {"HSE06": 0.28, "DD-r²SCAN": 0.28, "HISS": 0.3, "r²SCAN": 0.27}, "states": [{"charge": 1, "net_spin_μB": 0, "structure_in_HSE06": "One B lies on a 4-fold site of C, with 3 C at 1.56 Å and 1 O at 1.70 Å. One O lies on a 4-fold site of C, with 3 C at 1.61 Å and 1 B at 1.70 Å. Those two atoms are 1.70 Å apart.", "relaxation_energy_eV": {"HSE06": 0.57, "DD-r²SCAN": 0.57, "HISS": 0.64, "r²SCAN": 0.49}, "phonon_energy_meV": {"HSE06": 58, "DD-r²SCAN": 57, "HISS": 63, "r²SCAN": 52}, "Huang_Rhys_factor": {"HSE06": 9.7, "DD-r²SCAN": 10.0, "HISS": 10.0, "r²SCAN": 9.4}}, {"charge": 0, "net_spin_μB": 1, "structure_in_HSE06": "One B lies on a 4-fold site of C, with 3 C at 1.56 to 1.57 Å and 1 O at 1.58 Å. One O lies on a 4-fold site of C, with 2 C at 1.48 Å and 1 B at 1.58 Å. Those two atoms are 1.58 Å apart.", "relaxation_energy_eV": {"HSE06": 1.28, "DD-r²SCAN": 1.35, "HISS": 1.77, "r²SCAN": 1.01}, "phonon_energy_meV": {"HSE06": 82, "DD-r²SCAN": 83, "HISS": 84, "r²SCAN": 81}, "Huang_Rhys_factor": {"HSE06": 16.0, "DD-r²SCAN": 16.0, "HISS": 21.0, "r²SCAN": 12.0}}], "electron_capture": {"reaction": "B_C–O_C(+1) + e⁻ → B_C–O_C(0)", "centre": "attractive", "energy_released_eV": {"HSE06": 4.01, "DD-r²SCAN": 4.3, "HISS": 4.52, "r²SCAN": 3.56}, "barrier_on_the_curves_eV": {"HSE06": "not found, as the level stops moving", "DD-r²SCAN": "not found, as the level stops moving", "HISS": "not found, as the level stops moving", "r²SCAN": "not found, as the level stops moving"}, "emitted_light_eV": {"HSE06": 2.73, "DD-r²SCAN": 2.96, "HISS": 2.75, "r²SCAN": 2.56}, "absorbed_light_that_frees_the_carrier_eV": {"HSE06": 4.57, "DD-r²SCAN": 4.87, "HISS": 5.17, "r²SCAN": 4.06}, "no_cross_section": "The curves give none."}, "hole_capture": {"reaction": "B_C–O_C(0) + h⁺ → B_C–O_C(+1)", "centre": "neutral", "energy_released_eV": {"HSE06": 1.29, "DD-r²SCAN": 1.28, "HISS": 1.5, "r²SCAN": 0.79}, "barrier_on_the_curves_eV": {"HSE06": "not found, as the level stops moving", "DD-r²SCAN": "not found, as the level stops moving", "HISS": "not found, as the level stops moving"}, "emitted_light_eV": {"HSE06": 0.73, "DD-r²SCAN": 0.71, "HISS": 0.85, "r²SCAN": 0.3}, "its_width_at_0_K_eV": {"HSE06": 0.29, "DD-r²SCAN": 0.29, "HISS": 0.3}, "absorbed_light_that_frees_the_carrier_eV": {"HSE06": 2.57, "DD-r²SCAN": 2.63, "HISS": 3.27, "r²SCAN": 1.8}, "direct_multiphonon_cross_section_at_300_K_cm²": {"r²SCAN": 9.1e-16}, "in_HSE06": {"coupling_eV_per_u½Å": 0.16, "coupling_taken_at": "B_C–O_C(0)", "Sommerfeld_factor_at_300_K": 1.0}}, "agreement_between_methods": {"the_level_lies": {"in the gap's lower half": "HSE06, DD-r²SCAN, HISS and r²SCAN"}, "the_electron's_capture_is": {"inverted": "HSE06, DD-r²SCAN, HISS and r²SCAN"}, "the_hole's_capture_is": {"inverted": "HSE06, DD-r²SCAN, HISS and r²SCAN"}, "range_of_λ_among_the_hybrids_as_percent_of_its_mean": 28}, "atoms_in_HSE06": {"orbital_that_takes_the_carrier": "By Löwdin's projections at x = 0.5 and one k-point, which can make like atoms differ, it has 56% on C4 (mostly p) and 15% on O1 (mostly p), and 5% on the half of the atoms that is furthest from the defect.", "bonds_and_near_distances_that_change_most_Å_from_+1_to_0": ["C4–O1 1.612 → 2.096", "C5–O1 1.613 → 1.480", "C6–O1 1.613 → 1.480", "B1–O1 1.704 → 1.584", "C4–C8 1.526 → 1.479", "C4–C7 1.526 → 1.479"], "columns": "atom | place at x = 0, in Å from the defect's middle | move to x = 1, in Å | moments at x = 0 and 1, in μB", "nearest_atoms": ["B1 | 0.49 -0.49 0.49 | -0.02 0.07 -0.02 | 0.00 0.01", "O1 | -0.49 0.49 -0.49 | 0.16 0.17 0.16 | 0.00 0.10", "C1 | 1.35 -1.34 -0.49 | -0.02 0.02 0.00 | 0.00 0.00", "C2 | -0.49 -1.34 1.35 | 0.00 0.02 -0.02 | 0.00 0.00", "C3 | 1.35 0.49 1.35 | 0.02 0.00 0.02 | 0.00 0.00", "C4 | -1.40 -0.48 -1.40 | -0.11 -0.13 -0.11 | 0.00 0.53", "C5 | -1.40 1.40 0.48 | 0.07 0.01 -0.01 | 0.00 0.01", "C6 | 0.48 1.40 -1.40 | -0.01 0.01 0.07 | 0.00 0.01", "C7 | -0.45 -1.33 -2.24 | -0.03 -0.03 -0.02 | 0.00 0.04", "C8 | -2.24 -1.33 -0.45 | -0.02 -0.03 -0.03 | 0.00 0.04"]}, "curves_in_HSE06": {"columns": "x | Q in u½Å | the cell's energy in eV above its own minimum, of B_C–O_C(+1) | of B_C–O_C(0). Brackets mark a point that the curve leaves out, as one charge's electrons are changing their state there or before it, and a dash one that wasn't obtained.", "points": ["-0.94 | -1.43 | 2.692 | (3.375)", "-0.78 | -1.18 | 1.475 | (2.301)", "-0.58 | -0.88 | 0.633 | (1.625)", "-0.46 | -0.70 | 0.339 | (1.428)", "0.00 | 0.00 | 0.000 | (1.280)", "0.25 | 0.38 | 0.045 | 0.971", "0.50 | 0.76 | 0.154 | 0.467", "0.75 | 1.14 | 0.322 | 0.117", "1.00 | 1.51 | 0.565 | 0.000", "1.27 | 1.93 | 0.943 | 0.134", "1.58 | 2.39 | 1.543 | 0.589", "1.90 | 2.88 | 2.400 | 1.389", "2.25 | 3.41 | 3.602 | 2.588"]}, "host_crystal": {"primitive_cell_Å": ["0.0000 1.7799 -1.7799", "-1.7799 -1.7799 0.0000", "0.0000 1.7799 1.7799"], "supercell_matrix": [[-3, 0, 3], [-3, 0, -3], [-3, -6, -3]], "nearest_image_Å": 10.7, "means_over_directions_in_r²SCAN": {"optical_permittivity": 5.78, "static_permittivity": 5.78}, "masses_of_one_band_and_valley_in_HSE06": {"electron": {"density_of_states": 0.48, "harmonic_mean": 0.37}, "hole": {"density_of_states": 0.61, "harmonic_mean": 0.33}}}, "notes_on_the_results": {"notes_with_values_in_HSE06_unless_they_name_another_method": ["In HSE06, DD-r²SCAN, HISS and r²SCAN the level stops moving along the line before it reaches the conduction band. An excited state, which an extended curve may follow, or other motions could still take it there, so this doesn't show that electrons are captured slowly.", "In HSE06, DD-r²SCAN and HISS the level stops moving along the line before it reaches the valence band. An excited state, which an extended curve may follow, or other motions could still take it there, so this doesn't show that holes are captured slowly.", "In HSE06, DD-r²SCAN, HISS and r²SCAN the carrier changes its orbital on the defect between the minima. The curves keep to one orbital, so barriers beyond that change are less sure."]}, "run_times": ["HSE06 relaxation and search for lower electronic states in our DFT code, 3 runs (216 atoms): 28 to 31 s each on one H100.", "HSE06 in our DFT code: both charges' relaxations, the points of both curves, and the searches for lower electronic states (216 atoms): 241 s on one H100.", "HSE06 relaxation of the perfect supercell, and band edges in the primitive cell, in our DFT code (216 atoms): 13 s on one H100.", "HSE06 electron–phonon couplings with the band edges in our DFT code (216 atoms): 171 s on one H100.", "DD-r²SCAN in our DFT code: both charges' relaxations, the points of both curves, and the searches for lower electronic states (216 atoms): 294 s on one H100.", "DD-r²SCAN relaxation of the perfect supercell, and band edges in the primitive cell, in our DFT code (216 atoms): 15 s on one H100.", "HISS in our DFT code: both charges' relaxations, the points of both curves, and the searches for lower electronic states (216 atoms): 287 s on one H100.", "HISS relaxation of the perfect supercell, and band edges in the primitive cell, in our DFT code (216 atoms): 24 s on one H100.", "r²SCAN in our DFT code: both charges' relaxations, the points of both curves, and the searches for lower electronic states (216 atoms): 1,557 s on 32 vCPUs (AMD EPYC 9755).", "r²SCAN relaxation of the perfect supercell, and band edges in the primitive cell, in our DFT code (216 atoms): 38 s on 32 vCPUs (Intel Xeon)."]}